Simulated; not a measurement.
{"formula": "SrBiSb", "space_group": "Cmcm", "property": "Mössbauer parameters", "of": {"nucleus": "121Sb"}, "method": {"name": "r²SCAN+rVV10", "program": "dft", "known_error": "In our tests its isomer shifts missed 16 measured ones by 0.5 mm/s on average, and its quadrupole couplings missed 83 measured ones of various elements, three of them Sb's, by 10% in the median."}, "notes": ["The parameters are for atoms at rest. Velocities are for the γ ray of 37.13 keV. The coupling is eQVzz, for the ground level's tabulated quadrupole moment Q of −543 mb (Stone, IAEA, INDC(NDS)-0833, 2021).", "The isomer shift is against InSb, from the density at the nucleus by a straight line that is fitted to the measured shifts of 16 sites. In our tests that line put InSb itself at +0.47 mm/s, and not at zero. How well it ranks similar crystals hasn't been tested.", "Spin–orbit coupling is left out, which can move the gradients at and beside Bi and Sb. In our tests it moved some heavy elements' by next to nothing, and Bi's in Bi₂Se₃ by over half."], "structure": {"cell": {"a": 4.864, "b": 17.984, "c": 4.42}, "sites": [["Sr", "4c", 0, 0.1019, 0.25], ["Bi", "4c", 0, 0.7414, 0.25], ["Sb", "4c", 0, 0.4446, 0.25]], "relaxed_in": "r²SCAN+rVV10", "starting_structure": "a calculated one from the Alexandria database"}, "values": {"sites": {"Sb": {"isomer_shift_mm_per_s": -1.2, "quadrupole_coupling_mm_per_s": 18.6, "Vzz_1e21_V_per_m2": -42.4, "asymmetry": 0.04, "Vzz_axis": "along a"}}}, "ground_state": {"method": "r²SCAN+rVV10", "program": "dft", "energy_above_hull_meV_per_atom": 8, "magnetic_order": "none"}, "notes_on_the_results": {"notes": ["By Löwdin's projections, Sb's valence shell holds 1.60 s and 3.43 p electrons, of which the p orbital along the axis of Vzz holds 1.44 electrons, and the two across it 1.00 each on average. These counts move charge from anions to cations, so they compare only between sites with like neighbours, and to about 0.03 electron. In our tests such counts followed large changes of a gradient, but not always those of about 10%. In a few test crystals an s electron was worth about −19 mm/s of shift, and a p electron +1.", "The remaining notes are on the crystal's structure and ground state.", "Spin–orbit coupling takes the ground state's density of states at the Fermi level from 0.24 to 0.30 per eV per atom."]}, "run_times": {"this_property": ["r²SCAN+rVV10 single point with electric field gradients, 2 runs (6 atoms): 13 s (1,080 k-points) and 18 s (2,160 k-points) on 16 vCPUs (AMD EPYC).", "r²SCAN+rVV10 single point (6 atoms, 448 k-points): 30 s on 4 vCPUs (AMD EPYC).", "Together these used 10 vCPU-minutes."]}}